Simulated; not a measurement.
{"step": "SiH2Cl2* → SiHCl2* + H*", "covered_by": "Cl*, 10 in the cell, or 9.0 a nm²", "face": "CoSi₂(111)", "about": "Part of a network of reactions for the thermal atomic layer deposition of CoSi2 on itself. The slab was cut from the crystal at rev-vdW-DF2's lattice (a = 5.349 Å), and is 10.7 Å thick, with its lowest 50% of atoms held and Si outermost. In rev-vdW-DF2 it had the lowest surface energy of 18 endings of 9 low-index faces that aren't polar, each in its smallest cell, at chemical potentials midway between those of the film's equilibria with its two neighbouring solids. In rev-vdW-DF2's tests of this slab with Cl, CO and an adatom, a finer k-mesh than the energies' moved an energy of adsorption by up to 0.02 eV (1.6%), a wider cell (where the site was the same) by 0.01 eV (1.2%), and more held layers by 0.09 eV (7.5%), where the percentages are of those energies' mean size.", "method": "Plane-wave PAW DFT in our DFT code. rev-vdW-DF2 made the structures and vibrations, from starts that learned potentials proposed, and r²SCAN+rVV10, optB88-vdW and RPBE are single points on those structures. optB88-vdW is close kin to rev-vdW-DF2, so their agreement shows little. RPBE has no dispersion, so it binds large fragments too weakly, to the slab and to each other. A star marks what is adsorbed. Energies are electronic, with no zero-point energy unless they say so. PET-MAD ran with D3 dispersion. The slab is Co36Si72, with its lowest 54 atoms held, in a cell of 1.12 nm² by 27.5 Å, with a dipole correction. Its k-mesh is 2×2 shifted for structures and 3×3 shifted for energies, which are extrapolated from a Gaussian smearing of 0.2 eV. Each energy had a search for lower electronic states. rev-vdW-DF2's also tested for a magnet, and the other methods have spin only where it found one. In a bond or a structure the slab's atoms are marked (s) and the layer's (l), and z is from the slab's highest atom under the layer alone. Atoms count as bonded within 1.22 times the sum of their covalent radii plus 0.1 Å, and hollows of different stacking aren't told apart. Wavenumbers are with the slab held still, so by the reduced mass the stretch of a bond to one of its atoms is too low, by up to about half where that atom is much the lighter. The layer is held still too, so the stretch of a heavy atom's bond to one of its light atoms can be several times too low. The layer's copies are spectators, and whatever the equation names is added to them. Every structure has that same count, which stay whole on the slab but are arranged anew, and its energy is taken against the layer alone, as its own search arranged it, which needn't be the lowest way. What is added can squeeze the spectators into the rest of a small cell, which can cost more than on a wide face at this coverage. Only a metal atom that is added, bare or in a complex, may bond to spectators, and not if one of its ligands is their like. Any other bond to one counts as another species, and so as another step. Whether such a layer would form, or last at a process's temperature, isn't tested here. Each reactant and product is at its lowest found, in a cell of its own with the whole layer. But SiH2Cl2* was sought by landing the free molecule, so a lower form may lie behind a barrier. A path may pass through such a form, and the values still count from the given one.", "the_layer_alone_in_rev-vdW-DF2": {"copies_by_their_bonds": {"Cl to 1 Si": 9, "Cl to 1 Co and 1 Si": 1}, "it_rebuilds_the_face": "It moves atoms of the slab by up to about 1.5 Å."}, "search": "The learned potential PET-MAD began 18 scans and 40 guesses with the bonds half made, tried tops in 160 further arrangements of the spectators, and refined the lowest. DFT tried 3 of its lowest paths, and a lower one may exist. Moves between sites, of the spectators too, are taken to be faster than the step.", "known_errors": ["Against 15 barriers of small molecules on Ru, Rh, Ir and NiAl, derived from measurements (three are those of functionals that match molecular beams, one of them RPBE), the mean absolute error was 0.41 eV (46% of the mean size) in rev-vdW-DF2, 0.50 (55%) in r²SCAN+rVV10, 0.35 (39%) in optB88-vdW and 0.16 (18%) in RPBE. On average rev-vdW-DF2 put the 7 from the gas 0.56 eV (77%) too low, the 5 splittings on the surface 0.29 eV (31%) too low and the 3 recombinations 0.28 eV (22%) too high. In rev-vdW-DF2, 29 differences between them of over 0.2 eV (0.87 on average) were 58% off, and 86% had the right sign. So rev-vdW-DF2 missed our pass mark (0.2 eV and 25%, with differences under 50% off and 85% right in sign). RPBE met it. Trends between faces are barely tested. No measured case had a halogen, a precursor or a large ligand, or was on Mo or a silicide.", "That check is of clean faces. Among spectators only two values were checked, water's binding among O on Ru and CO's barrier to burning among O on Rh (with 0.44 of a layer, against the measured 0.5), and the mean absolute error was 0.18 eV (20% of the mean size) in rev-vdW-DF2, 0.33 (37%) in r²SCAN+rVV10, 0.18 (21%) in optB88-vdW and 0.27 (30%) in RPBE. These are too few for a pass.", "A lower arrangement may exist. A fragment that is no step's reactant has seldom had such a start.", "Of 161 random states and tops on covered faces, a search twice as long from another seed found one lower by over 0.1 eV for 29 (18%), by 1.12 eV at most, and only a higher one for 25. It found one for 1 of the 2 that had none.", "In 14 random cases with no spin in the narrower cells, VASP's r²SCAN+rVV10 gave the saddles' heights over their two ends within 0.008 eV of this program's on average (1.0% of their mean size), and 0.04 eV at worst."], "outcome": "The top is a saddle that was converged on DFT's forces, with a negative curvature along its mode. DFT relaxations from its two sides gave the structures before and after it. Those could stop at 0.05 eV/Å, so either may be a shelf and no true minimum.", "top_above_the_reactants_eV": {"covered": {"rev-vdW-DF2": 2.12, "r²SCAN+rVV10": 2.64, "optB88-vdW": 2.01, "RPBE": 3.36, "range": "1.35 eV, 53% of their mean size (0.63 eV without RPBE)"}, "clean": {"rev-vdW-DF2": 0.35, "r²SCAN+rVV10": 0.26, "optB88-vdW": 0.4, "RPBE": 0.36}}, "top_above_the_free_molecule_eV": {"covered": {"rev-vdW-DF2": 1.85, "r²SCAN+rVV10": 2.36, "optB88-vdW": 1.63, "RPBE": 3.5, "range": "1.87 eV, 80% of their mean size (0.73 eV without RPBE)", "signs": "agree"}, "clean": {"rev-vdW-DF2": -0.01, "r²SCAN+rVV10": -0.1, "optB88-vdW": -0.04, "RPBE": 0.55}}, "top_above_the_products_eV": {"covered": {"rev-vdW-DF2": 1.33, "r²SCAN+rVV10": 2.34, "optB88-vdW": 0.9, "RPBE": 0.82, "range": "1.52 eV, 113% of their mean size (1.44 eV without RPBE)"}, "clean": {"rev-vdW-DF2": 1.39, "r²SCAN+rVV10": 1.54, "optB88-vdW": 1.28, "RPBE": 1.13}}, "reaction_energy_eV": {"covered": {"rev-vdW-DF2": 0.78, "r²SCAN+rVV10": 0.3, "optB88-vdW": 1.11, "RPBE": 2.54, "range": "2.24 eV, 189% of their mean size (0.81 eV without RPBE)", "signs": "agree"}, "clean": {"rev-vdW-DF2": -1.04, "r²SCAN+rVV10": -1.28, "optB88-vdW": -0.88, "RPBE": -0.76}}, "rates": {"about": "By transition-state theory, at kT/h over the highest in free energy of the top and the two sides, with no tunnelling, diffusion or count of equivalent paths. Where two fragments meet, a constant is per site, and is to be multiplied by both coverages. The adsorbate's atoms vibrate harmonically on a rigid slab, with imaginary modes and those under 50 cm⁻¹ raised to that, which understates the entropy of what is loosely bound. They leave out the layer's own vibrations and the entropy of its arrangements.", "°C": [200, 300, 400], "forward": {"rev-vdW-DF2_zero_point_change_to_the_top_eV": -0.09, "rev-vdW-DF2_prefactor_over_the_top_at_300_°C_per_s": "3.7e+11", "log10_rate_constant_per_s": {"rev-vdW-DF2": [-10.0, -6.2, -3.5], "r²SCAN+rVV10": [-15.6, -10.8, -7.5], "optB88-vdW": [-8.8, -5.3, -2.7], "RPBE": [-23.3, -17.2, -12.9], "range": [14.5, 11.9, 10.2], "range_without_RPBE": [6.8, 5.5, 4.8]}}, "backward": {"rev-vdW-DF2_zero_point_change_to_the_top_eV": -0.08, "rev-vdW-DF2_prefactor_over_the_top_at_300_°C_per_s": "4.6e+13", "log10_rate_constant_per_s": {"rev-vdW-DF2": [0.3, 2.7, 4.4], "r²SCAN+rVV10": [-10.4, -6.2, -3.2], "optB88-vdW": [4.9, 6.5, 7.6], "RPBE": [5.7, 7.2, 8.2], "range": [16.1, 13.4, 11.4], "range_without_RPBE": [15.3, 12.7, 10.8]}}, "from_the_gas": {"about": "Of an ideal gas that is trapped at every collision, and then either leaves or takes this step, on 15 sites a nm². It assumes a free way to where the path begins, which may be a ready hole in the layer, so the real chance may be orders of magnitude lower.", "collisions_per_site_and_s_at_10_Pa": [8000.0, 7300.0, 6700.0], "log10_chance_per_collision_if_the_way_in_is_free": {"rev-vdW-DF2": [-23.4, -19.9, -17.4], "r²SCAN+rVV10": [-28.8, -24.4, -21.2], "optB88-vdW": [-21.1, -18.0, -15.7], "RPBE": [-41.0, -34.4, -29.8], "range": [19.9, 16.4, 14.1], "range_without_RPBE": [7.7, 6.4, 5.5]}}}, "in_rev-vdW-DF2": {"apart": {"SiH2Cl2*": "it lies clear of the slab", "SiHCl2*": "Si to 1 Co", "H*": "H to 1 Co and 1 Si"}, "along_the_path": {"before": {"eV_against_the_top_on_the_structures_mesh": -0.59, "parting_Si2–H4_Å": 1.5, "bonded": "no bond to the slab"}, "top": {"eV_against_the_top_on_the_structures_mesh": 0.0, "parting_Si2–H4_Å": 1.78, "bonded": "Si to 1 Si; H to 1 Si"}, "after": {"eV_against_the_top_on_the_structures_mesh": -1.05, "parting_Si2–H4_Å": 2.97, "bonded": "Si to 1 Si; H to 1 Co and 1 Si"}}, "at_the_top": {"bonds_to_the_slab_Å": {"Si2–Si(s)": [2.7], "H4–Si(s)": [1.72]}, "own_bonds_Å": {"Cl1–Si2": 2.05, "Si2–H3": 1.48, "Si2–H4": 1.78, "Si2–Cl5": 2.04}, "bader_charge_e": -0.16, "bader_charges_e": {"Cl1": -0.72, "Si2": 2.41, "H3": -0.58, "H4": -0.56, "Cl5": -0.71}, "work_function_eV": {"the_layer_alone": 5.88, "with_it": 5.59}, "wavenumbers_cm-1": "795i 61 71 82 96 114 184 226 491 561 633 727 786 1248 2219", "to_the_nearest_spectators_Å": ["H3–Cl(l) 2.73", "H3–Cl(l) 3.21", "Cl5–Cl(l) 3.32"], "structure_Å": "Cl1 0.00 0.00 2.36; Si2 -0.03 -2.04 2.16; H3 -1.41 -2.57 2.31; H4 1.07 -2.05 0.76; Cl5 1.12 -2.87 3.62; Si(s) 0.00 -2.51 -0.50; Cl(l) -3.68 -1.07 2.26; Cl(l) -4.04 -3.75 0.92; Cl(l) 1.65 -5.38 1.51"}}, "notes": ["On the clean face, the saddle's mode hardly changes the reacting Si–H distance, so it's mainly another motion, such as a turn, a slide or an approach to the slab.", "In RPBE the reactant lies above the free molecule at this structure, so barriers and rates from that state mean little there."], "notes_on_the_results": {"doubts": ["SiH2Cl2*, with the layer, moves an atom of the slab by about 1.47 Å, so it doesn't simply lie on the face as that was cut.", "H*, with the layer, moves an atom of the slab by about 1.57 Å, so it doesn't simply lie on the face as that was cut.", "The top, with the layer, moves an atom of the slab by about 1.08 Å, so it doesn't simply lie on the face as that was cut."]}, "run_times": ["a search for a fragment's layers with the learned potential PET-MAD (126 atoms): 2,509 s on 16 vCPUs (AMD EPYC).", "anneals by molecular dynamics, and relaxations with a learned potential, and not DFT (118 atoms): 99 s on one shared H100.", "relaxations with a learned potential, and not DFT (118 atoms): 2 s on one shared H100.", "rev-vdW-DF2 relaxation of a slab in our DFT code, 5 runs (118 atoms): 76 to 116 s each on 16 vCPUs (AMD EPYC, Intel Xeon).", "rev-vdW-DF2 single point on a slab in our DFT code, with a search for lower electronic states, 3 runs (118 to 123 atoms): 29 to 479 s each on 16 vCPUs (AMD EPYC).", "a search for a fragment's poses with the learned potential PET-MAD (113 atoms): 356 s on 16 vCPUs (AMD EPYC).", "a search for a step's saddles with the learned potential PET-MAD, 2 runs (113 to 123 atoms): 1,928 to 4,623 s each on 16 vCPUs (AMD EPYC).", "a search for a fragment's poses among spectators with the learned potential PET-MAD (123 atoms): 1,162 s on 16 vCPUs (Intel Xeon).", "rev-vdW-DF2 search for a saddle and its ends in our DFT code, with the learned potential PET-MAD choosing the steps (123 atoms): 3,461 s on 16 vCPUs (Intel Xeon).", "r²SCAN+rVV10 single point on a slab in our DFT code, with a search for lower electronic states, 2 runs (118 to 123 atoms): 257 to 299 s each on 16 vCPUs (AMD EPYC, Intel Xeon).", "optB88-vdW single point on a slab in our DFT code, with a search for lower electronic states, 2 runs (118 to 123 atoms): 79 to 94 s each on 16 vCPUs (AMD EPYC).", "RPBE single point on a slab in our DFT code, with a search for lower electronic states, 2 runs (118 to 123 atoms): 48 to 58 s each on 16 vCPUs (AMD EPYC).", "rev-vdW-DF2 force constants of an adsorbate by finite differences in our DFT code (123 atoms): 782 s on 16 vCPUs (Intel Xeon)."]}